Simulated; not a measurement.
{"formula": "MgZrN2", "space_group": "Pnma", "property": "lattice thermal conductivity", "of": {"temperature_K": 600}, "method": {"name": "the phonons' Boltzmann equation with three-phonon, four-phonon and isotope scattering, and wave-like tunnelling between branches, on forces from r²SCAN", "program": "The DFT code, phono3py 4.13 and FourPhonon 1.3, with our own scripts for the force constants", "known_error": "In our test of r²SCAN near 300 K on 44 crystals that are bonded in three dimensions, it lay typically 13% above single crystals' measured values and 50% above polycrystals', and one in ten was off by a factor of 2."}, "notes": ["The crystal is taken as perfectly ordered, and any mixing of its elements on one kind of site, as in a solid solution, would usually lower the conductivity, and greatly if their masses differ widely.", "The conductivity is a mean over directions, for the perfect lattice as it is at 0 K, whether or not that survives to this temperature.", "The force constants were fitted to the forces in 86 randomly displaced supercells, with Born charges found by perturbation theory with r²SCAN.", "The strongest bonds set the cubic forces' share, which says little of a loosely held atom.", "The carriers' medians are weighted by the heat that each mode carries, and that of the free path needn't be the product of the other two. These medians follow whichever modes still carry the heat, so more scattering can raise them.", "The carriers' speed along a direction is only its part that way, and the figures that name no direction are of the mean.", "Branches are counted from the lowest at each wavevector.", "The phonons' mesh has 539 wavevectors, and a listed mode's share of the heat is that of all its equivalent wavevectors together. The modes nearest Γ also stand for the longer waves that the mesh misses, so their shares, and those of the lowest frequencies, depend on the mesh.", "Tunnelling between branches is in the conductivity, and is left out of the shares of the heat and of the medians.", "The grains' walls are taken to scatter every phonon. The values by axis within one grain have the bulk crystal's tunnelling.", "An element's sites are numbered in the order in which the structure lists them.", "Wavevectors q are in the reciprocal axes of the conventional cell.", "The remaining notes are on the crystal's structure and ground state.", "The gap in r²SCAN is typically 20 to 30% too narrow, by our tests."], "caution": "The crystal's structure or ground state is in some doubt; see the notes after the results.", "values": {"conductivity_W_per_m_K": 10, "conductivity_by_axis_W_per_m_K": {"a": 7.7, "b": 16, "c": 6.6}, "isotopically_pure_conductivity_W_per_m_K": 10, "conductivity_in_100_nm_grains_W_per_m_K": 6.2, "conductivity_by_axis_within_one_100_nm_grain_W_per_m_K": {"a": 4.9, "b": 9.9, "c": 3.9}, "frequency_below_which_heat_is_carried_in_100_nm_grains_cm-1": {"50%": 105, "90%": 280}, "percent_of_heat_by_the_lowest_three_branches_in_100_nm_grains": 61, "lattice_thermal_diffusivity_mm2_per_s": 3.5, "isochoric_heat_capacity_MJ_per_m3_K": 2.87, "heat_carriers": {"median_free_path_nm": 59, "median_speed_km_per_s": 4.1, "median_lifetime_ps": 10, "percent_of_heat_capacity_that_carries_half_the_heat": 0.7}, "heat_carriers_along_the_best_direction": {"median_speed_km_per_s": 3.9, "median_lifetime_ps": 9.3, "percent_of_heat_capacity_that_carries_half_the_heat": 0.49}, "heat_carriers_along_the_worst_direction": {"median_speed_km_per_s": 3.0, "median_lifetime_ps": 16, "percent_of_heat_capacity_that_carries_half_the_heat": 0.23}, "frequency_below_which_heat_is_carried_cm-1": {"50%": 79, "90%": 181}, "percent_of_heat_by_frequency_cm-1": {"0 to 50": 27, "50 to 100": 37, "100 to 150": 21, "150 to 200": 7, "200 to 250": 2, "250 to 300": 2, "300 to 350": 2, "over 350": 4}, "percent_of_heat_by_branch": {"1": 32, "2": 28, "3": 15, "4": 5, "5": 4, "6": 4, "7 to 48": 13}, "modes_that_carry_the_most_heat": [{"branch": 1, "at": "q = (1/7, 1/11, 0)", "equivalent_wavevectors": 4, "frequency_cm-1": 43, "speed_km_per_s": 4.8, "lifetime_ps": 54, "percent_of_heat": 3.2}, {"branch": 2, "at": "q = (0, 1/11, 0)", "equivalent_wavevectors": 2, "frequency_cm-1": 37, "speed_km_per_s": 5.3, "lifetime_ps": 76, "percent_of_heat": 3.0}, {"branch": 2, "at": "q = (0, 0, 1/7)", "equivalent_wavevectors": 2, "frequency_cm-1": 35, "speed_km_per_s": 5.3, "lifetime_ps": 78, "percent_of_heat": 2.8}, {"branch": 1, "at": "q = (1/7, 1/11, 1/7)", "equivalent_wavevectors": 8, "frequency_cm-1": 46, "speed_km_per_s": 4.5, "lifetime_ps": 30, "percent_of_heat": 2.7}, {"branch": 1, "at": "q = (0, 1/11, 0)", "equivalent_wavevectors": 2, "frequency_cm-1": 36, "speed_km_per_s": 5.2, "lifetime_ps": 66, "percent_of_heat": 2.5}, {"branch": 2, "at": "q = (0, 1/11, 1/7)", "equivalent_wavevectors": 4, "frequency_cm-1": 41, "speed_km_per_s": 4.8, "lifetime_ps": 45, "percent_of_heat": 2.5}, {"branch": 3, "at": "q = (1/7, 1/11, 1/7)", "equivalent_wavevectors": 8, "frequency_cm-1": 95, "speed_km_per_s": 7.4, "lifetime_ps": 9.3, "percent_of_heat": 2.2}, {"branch": 2, "at": "q = (1/7, 0, 1/7)", "equivalent_wavevectors": 4, "frequency_cm-1": 51, "speed_km_per_s": 4.9, "lifetime_ps": 35, "percent_of_heat": 2.1}], "heat_capacity_weighted_anharmonic_linewidth_percent_of_frequency": 2.6, "cubic_forces_at_classical_thermal_displacements_percent_of_harmonic": 19, "four_phonon_percent_of_heat_carrying_phonons_scattering": 6, "tunnelling_percent_of_conductivity": 5}, "structure": {"cell": {"a": 6.426, "b": 4.468, "c": 7.4}, "sites": [["Mg", "4c", 0.0786, 0.25, 0.119], ["Zr", "4c", 0.0893, 0.25, 0.6308], ["N", "4c", 0.4172, 0.25, 0.6302], ["N", "4c", 0.4194, 0.25, 0.1154]], "relaxed_in": "r²SCAN", "starting_structure": "a calculated one from the Materials Project"}, "ground_state": {"method": "r²SCAN", "program": "dft", "energy_above_hull_meV_per_atom": 41, "magnetic_order": "none"}, "notes_on_the_results": {"notes": ["The conductivity would be 7% higher without four-phonon scattering, and 1% lower in the relaxation-time approximation.", "Our own correction for the longest sound waves, which phono3py's mesh samples poorly, gives 13% of the conductivity.", "Tunnelling isn't calculated again for the mean values without four-phonon scattering, with one isotope of each element and in grains, but is held at 0.51 W/(m K).", "By the fitted force constants, the lowest optical mode at Γ is 102 cm⁻¹, moving the atoms mostly along c, with 63% of its kinetic energy on Zr, 21% on N (12% on N2) and 16% on Mg; and the lowest mode of the waves that double the cell, at q = (1/2, 0, 0), is 66 cm⁻¹, moving the atoms mostly along c, with 67% of its kinetic energy on Zr, 20% on N (12% on N2) and 13% on Mg.", "A separate calculation of its harmonic spectrum, by frozen waves, found no imaginary mode at its own wavevectors.", "The remaining notes are on the crystal's structure and ground state.", "The crystal lies 41 meV per atom above another structure of this formula, one from the Materials Project in space group I4_1/amd."]}, "run_times": {"this_property": ["Drawing of randomly displaced supercells: 2 s on 4 vCPUs (Intel Xeon).", "r²SCAN single point, 90 runs: from 9 s (48 atoms, 12 k-points) to 72 s (80 atoms, 3×3×3 k-mesh) on 16 vCPUs (AMD EPYC), summing to 28 min.", "r²SCAN DFPT permittivity and Born charges with their ground state (16 atoms, 72 k-points, further k-points of its own for the field's response): 39 s on 16 vCPUs (AMD EPYC).", "phono3py and FourPhonon, phonon Boltzmann transport with three-phonon scattering and randomly sampled four-phonon processes, after a fit of force constants to given forces (16 atoms, 539 three-phonon q-points): 2.6 min on 16 vCPUs (AMD EPYC).", "Together these used 8.3 vCPU-hours."]}}